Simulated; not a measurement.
{"material": "amorphous Ni₆₈Ti₁₂Ta₁₁N₉", "nominal_atomic_percent": {"N": 9.0, "Ni": 68.0, "Ta": 11.0, "Ti": 12.0}, "how_its_cells_were_made": "The learned potential PET-MAD-S 1.6 cooled 6 melts of about 100 atoms (starting temperature 3100 to 3700 K) at 68 to 230 K/ps, with its pressure corrected to DFT's, to 45% of their starting temperature, and then to 300 K in a few ps. VASP, in r²SCAN at one k-point, without spin, then relaxed each glass's atoms and volume at 0 K. Springs keep nitrogen atoms from pairing while a cell is hot, so a real melt might lose that nitrogen as gas. So fast a quench leaves more disorder than a real glass has, and the composition may really crystallise or unmix.", "cell": "Number 6 of 6. One cell's values scatter about the glass's.", "atoms_in_the_cell": {"N": 9, "Ni": 68, "Ta": 11, "Ti": 12}, "structure": {"method": "A learned potential's quench, relaxed in r²SCAN by VASP.", "cubic_cell_side_angstrom": 10.529, "positions_angstrom": {"N": [[8.19, 6.72, 8.85], [4.55, 0.13, 8.26], [1.38, 9.48, 9.69], [6.33, 9.46, 6.42], [2.42, 5.36, 5.25], [6.11, 4.69, 6.7], [8.78, 10.04, 4.9], [7.53, 1.7, 7.56], [3.64, 9.25, 0.75]], "Ni": [[2.91, 4.14, 1.65], [1.81, 9.64, 5.72], [5.5, 5.8, 3.79], [0.15, 0.11, 7.35], [1.14, 4.29, 10.22], [1.49, 10.13, 3.17], [3.25, 5.36, 10.16], [4.03, 2.76, 6.14], [9.29, 2.14, 2.55], [2.01, 1.38, 6.54], [10.22, 2.36, 6.59], [7.76, 0.13, 2.08], [9.66, 6.58, 2.19], [3.01, 5.95, 3.59], [2.49, 2.23, 10.52], [9.32, 3.63, 9.9], [8.36, 1.51, 0.27], [7.32, 5.67, 5.59], [9.69, 4.58, 5.82], [4.33, 6.16, 1.65], [0.06, 4.32, 8.07], [10.3, 4.26, 1.68], [6.1, 1.68, 0.9], [4.39, 0.28, 10.21], [7.05, 9.99, 10.28], [0.63, 8.45, 1.45], [6.05, 3.72, 4.87], [9.23, 1.7, 8.57], [7.0, 6.02, 1.79], [0.15, 1.98, 0.26], [2.51, 1.55, 4.33], [0.12, 3.08, 4.28], [10.16, 0.15, 1.76], [7.66, 7.95, 6.24], [5.26, 7.75, 6.11], [8.91, 8.42, 0.62], [1.67, 6.22, 1.5], [5.68, 5.5, 10.36], [7.43, 7.23, 3.8], [3.7, 1.9, 8.32], [3.8, 1.78, 2.1], [6.96, 2.11, 3.18], [3.68, 3.64, 3.9], [3.75, 10.13, 3.86], [9.48, 6.72, 4.84], [6.93, 8.41, 1.84], [0.65, 8.34, 8.18], [2.64, 3.94, 8.32], [0.93, 7.82, 3.8], [4.98, 1.57, 4.2], [3.29, 8.05, 4.89], [7.89, 3.6, 1.38], [8.6, 8.63, 8.55], [6.93, 3.53, 9.81], [10.0, 8.75, 5.99], [0.16, 6.67, 10.23], [8.42, 2.59, 4.96], [4.44, 6.76, 8.56], [4.99, 8.01, 0.32], [6.41, 1.71, 6.01], [6.97, 7.51, 10.01], [4.56, 3.17, 10.43], [0.64, 5.34, 3.76], [1.1, 2.08, 8.62], [3.09, 8.11, 7.31], [6.69, 6.16, 7.92], [1.7, 6.1, 8.31], [5.2, 8.1, 3.51]], "Ta": [[2.56, 7.79, 10.03], [5.21, 10.16, 1.91], [1.33, 2.39, 2.35], [9.98, 10.19, 9.81], [9.57, 6.47, 7.48], [5.49, 3.88, 2.18], [8.45, 4.67, 3.53], [7.85, 3.7, 7.32], [10.47, 0.69, 4.79], [9.23, 8.88, 3.26], [8.19, 10.46, 6.86]], "Ti": [[4.32, 5.53, 5.92], [1.71, 3.8, 6.07], [8.55, 5.67, 10.49], [5.03, 4.2, 8.32], [2.08, 10.5, 0.76], [2.51, 10.28, 8.23], [6.12, 1.45, 8.87], [4.52, 0.04, 6.22], [3.0, 8.15, 2.42], [5.72, 8.99, 8.34], [1.41, 6.9, 5.93], [6.71, 9.86, 4.46]]}}, "density": {"method": "The volume that VASP's r²SCAN gave after the learned potential's quench.", "known_error": "Against 31 measured amorphous metals it was 3% high on average, and its root-mean-square error in a change was 9%.", "g_per_cm3": 9.51}, "resistivity": {"method": "Calculated by the Kubo–Greenwood formula, in r²SCAN without spin, by our plane-wave PAW DFT code, at 500 eV on a shifted 3×3×3 mesh. The formula's delta function is broadened to a half-width of 0.1 eV at 1/e of its height. The conductivity is averaged over the axes. The structure is VASP's relaxed one, with no thermal motion, so the temperature enters only by the Fermi function. Spin–orbit coupling, localisation beyond the cell, and a real sample's impurities, voids and surfaces are left out.", "known_error": "It narrowly missed our bar on 93 measured amorphous metals with under 40% of Mn, Fe and Co. It was about 10% low on average, and the root-mean-square error of the logarithm was 26% (32% among films), against 53% for one constant. By a split made afterwards, the 71 that are based on transition metals give 21% against 28%, with 83% of clearly different pairs in the right order, where our bar is 85%. All ten that measure over 300 µΩ cm came out at 0.4 to 0.7 of that. Only one of the 93 held nitrogen, and none was a boride or phosphide of an early transition metal.", "at_300_k_microohm_cm": 153.0, "at_other_broadenings_microohm_cm": {"0.05 eV": 155.0, "0.2 eV": 154.0, "0.4 eV": 153.0}, "notes_on_the_results": {"cautions": ["Among the checked alloys that were calculated at 100 to 200 µΩ cm, one constant did as well as this method (22%), so a small difference from another such alloy may not be real."]}}, "density_of_states": {"method": "Our sums over the same levels, in r²SCAN without spin, by our plane-wave PAW DFT code, each broadened by exp(−x²/s²) with s = 0.15 eV, and counting both spins.", "known_error": "It wasn't checked against measurements. A measured Sommerfeld coefficient is larger than the bare one, by the electrons' coupling to vibrations and spins.", "at_the_fermi_level_per_ev_and_atom": 0.78}, "run_times": ["r²SCAN ground state and Kubo–Greenwood sums in our DFT code (100 atoms): 233 s on 16 vCPUs (AMD EPYC)."]}